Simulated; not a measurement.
{"formula": "LaNCl3", "space_group": "P-1", "property": "orbital make-up of the electronic states", "method": {"name": "r²SCAN+rVV10, with Löwdin's projections of the states", "program": "our DFT code", "known_error": "In our tests on 61 crystals, our DFT code and VASP agreed within 0.05 eV on a centre and 1 point on a share nine times in ten, but another choice of orbitals often changes a share by 10 to 60% of itself, and typically moves a centre by 0.1 eV, or by 0.3 for an early metal's d and 0.7 for a metal's p."}, "notes": ["Our DFT code projects the states on free atoms' orbitals, made orthogonal by Löwdin's method, and our own script averages over energy, so counts and shares are approximate.", "A shell's centre is the mean energy of the middle 80% of its filled states, over all its element's atoms, and its marks are the means around their 10% and 90% points. Its count includes its share of the bonds, so a formally empty shell has one too.", "What a shell has below the lowest energy that is counted, as in the 2s bands of N, O and F, is left out, so its count can be short.", "Energies are from the valence-band top, and states are counted down to −12 eV. A shell may have gaps between its marks, so its centre is a mean and needn't be a level. Weight in a distant band can pull a mark far out, and the centre too.", "The shares of the highest filled and the lowest empty state are means over any states that are degenerate with them. Those within 0.3 eV can differ, since a flatter band nearby can outweigh that state.", "The rest of the states lies in shells that aren't named, such as most elements' outer s, or in no orbital, as between the atoms. Most metals' empty p shells aren't projected on, so their neighbours' counts and shares take in part of that weight.", "The d shell of La is wide enough to take in part of the neighbours' states, so its weight in the filled states can be too high.", "The f shell of La is empty in the free atom, so its count is mixed in from other states, and its weight in the filled states depends much on the projection.", "r²SCAN puts the empty f levels of La too low, so their share of the lowest empty states can be too high.", "The remaining notes are on the crystal's structure and ground state.", "The gap of a halide in r²SCAN+rVV10 is typically 25 to 35% too narrow, by our tests."], "caution": "The crystal's structure or ground state is in some doubt; see the notes after the results.", "structure": {"cell": {"a": 4.407, "b": 8.58, "c": 8.568, "alpha": 69.79, "beta": 76.61, "gamma": 74.9}, "sites": [["La", "2i", 0.1524, 0.2637, 0.4235], ["N", "2i", 0.1289, -0.0225, -0.0049], ["Cl", "2i", -0.026, 0.3816, 0.703], ["Cl", "2i", 0.3434, 0.9282, 0.3698], ["Cl", "2i", 0.2758, 0.6858, 0.7928]], "relaxed_in": "r²SCAN+rVV10", "starting_structure": "a calculated one from the Alexandria database"}, "values": {"filled_shells": {"La 5d": {"electrons_per_atom": 1.2, "centre_eV": -1.68, "lower_mark_eV": -2.3, "upper_mark_eV": -0.7}, "La 4f": {"electrons_per_atom": 0.2, "centre_eV": -0.86, "lower_mark_eV": -1.8, "upper_mark_eV": -0.2}, "N 2p": {"electrons_per_atom": 3.0, "centre_eV": -3.58, "lower_mark_eV": -5.3, "upper_mark_eV": -2.2}, "Cl 3p": {"electrons_per_atom": 5.4, "centre_eV": -1.11, "lower_mark_eV": -2.2, "upper_mark_eV": -0.2}}, "shares_within_0.3_eV_of_the_valence_band_top_percent": {"Cl 3p": 96, "La 4f": 1, "La 5d": 1, "the rest": 1}, "shares_within_0.3_eV_of_the_conduction_band_bottom_percent": {"La 4f": 83, "La 5d": 13, "Cl 3p": 1, "the rest": 2}, "shares_of_the_highest_filled_state_percent": {"Cl 3p": 97, "La 5d": 1, "La 4f": 1, "the rest": 1}, "shares_of_the_lowest_empty_state_percent": {"La 4f": 62, "La 5d": 28, "Cl 3p": 2, "the rest": 7}}, "ground_state": {"method": "r²SCAN+rVV10", "program": "our DFT code", "energy_above_hull_meV_per_atom": 105, "magnetic_order": "none"}, "notes_on_the_results": {"notes": ["The remaining notes are on the crystal's structure and ground state.", "The crystal's relaxation moved far from the starting structure."]}, "run_times": {"this_property": ["Our DFT code, r²SCAN+rVV10 single point with density of states (10 atoms, 96 k-points, 686-point k-mesh for the density of states): 43 s on 16 vCPUs (Intel Xeon)."]}}